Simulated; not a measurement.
{"material": "amorphous As₂₅Sn₇Se₆₈", "nominal_atomic_percent": {"As": 25.0, "Se": 68.0, "Sn": 7.0}, "how_its_cells_were_made": "A learned potential (a NEP) cooled 6 melts of about 100 atoms (starting temperature 1200 K) at 0.7 K/ps, under 0.3 GPa, and another, PET-MAD, annealed them. VASP, in r²SCAN+rVV10 without spin, then relaxed each glass's atoms and volume at 0 K. The melts were cooled under a load, which was chosen to bring six trial glasses near their measured densities. So fast a quench leaves more disorder than a real glass has, and the composition may really crystallise or unmix.", "cell": "Number 1 of 6. One cell's values scatter about the glass's.", "atoms_in_the_cell": {"As": 24, "Se": 66, "Sn": 7}, "structure": {"method": "A learned potential's quench, last relaxed in r²SCAN+rVV10 by our DFT code.", "cubic_cell_side_angstrom": 14.345, "positions_angstrom": {"As": [[9.71, 9.01, 5.83], [12.37, 8.16, 10.37], [6.04, 10.01, 8.78], [8.26, 1.41, 11.43], [0.93, 8.73, 6.39], [3.31, 2.43, 10.63], [10.96, 13.54, 3.73], [2.51, 6.07, 4.57], [11.92, 10.97, 12.58], [7.64, 11.78, 2.74], [3.04, 9.59, 3.58], [0.62, 9.55, 12.76], [9.39, 3.34, 5.81], [11.79, 11.89, 6.79], [6.22, 8.74, 1.41], [9.05, 12.75, 10.56], [3.75, 13.97, 7.92], [11.65, 2.76, 2.91], [2.41, 2.33, 5.68], [2.68, 1.4, 13.61], [14.17, 4.89, 2.06], [6.89, 6.44, 9.22], [13.31, 0.3, 12.16], [9.07, 2.65, 0.58]], "Se": [[9.42, 14.34, 2.09], [12.75, 6.22, 8.92], [0.17, 2.49, 6.6], [9.92, 3.54, 8.17], [6.53, 7.08, 11.53], [10.28, 6.69, 5.45], [12.17, 0.29, 9.04], [13.27, 2.89, 1.0], [0.88, 2.54, 10.68], [7.33, 12.88, 7.07], [9.03, 4.83, 13.78], [6.63, 9.7, 3.56], [12.81, 4.51, 4.08], [9.11, 0.99, 5.88], [3.98, 2.02, 8.35], [7.45, 1.33, 13.69], [4.76, 6.98, 4.58], [1.65, 13.24, 8.86], [8.89, 7.78, 8.99], [3.6, 4.8, 10.15], [5.76, 2.25, 5.46], [12.43, 12.3, 9.09], [0.43, 0.28, 14.3], [4.77, 10.6, 0.64], [8.71, 10.51, 11.41], [5.3, 7.86, 8.09], [11.62, 1.98, 12.5], [11.56, 13.3, 13.14], [2.86, 10.09, 5.95], [12.68, 8.82, 3.6], [4.07, 10.86, 9.98], [9.73, 10.64, 13.53], [1.39, 7.81, 3.32], [3.83, 7.94, 12.89], [4.92, 4.18, 14.02], [6.94, 13.88, 10.68], [0.12, 7.42, 11.44], [14.05, 12.16, 5.94], [11.73, 9.49, 7.11], [0.69, 9.64, 8.61], [10.48, 9.64, 3.61], [1.91, 6.56, 6.85], [3.9, 0.72, 1.18], [3.27, 13.81, 12.27], [1.45, 12.64, 13.33], [6.82, 11.69, 0.41], [3.03, 14.34, 5.64], [6.01, 13.25, 3.71], [1.06, 4.5, 13.54], [7.54, 3.23, 2.33], [2.04, 8.49, 0.01], [7.07, 4.17, 5.67], [1.39, 2.13, 3.47], [12.5, 1.01, 4.25], [12.31, 12.49, 2.01], [12.15, 3.84, 11.19], [12.6, 6.39, 0.98], [3.31, 2.72, 2.26], [5.83, 11.05, 6.63], [1.72, 11.32, 2.53], [13.24, 9.97, 0.01], [11.0, 7.35, 12.1], [2.52, 9.13, 10.01], [6.79, 3.09, 10.49], [9.02, 11.85, 8.26], [5.17, 6.7, 2.26]], "Sn": [[10.41, 6.01, 7.92], [7.52, 1.04, 3.78], [13.77, 11.16, 3.61], [12.99, 5.71, 12.89], [3.21, 5.45, 12.61], [6.87, 4.69, 12.47], [0.31, 1.04, 8.67]]}}, "density": {"method": "The volume that VASP's r²SCAN+rVV10 gave after the learned potential's quench.", "known_error": "It was about 4% under the measured density in 32 chalcogenide glasses and films.", "g_per_cm3": 4.41}, "thermal_conductivity": {"method": "Calculated by the harmonic theory of Allen and Feldman, in r²SCAN+rVV10 without spin, by our plane-wave PAW DFT code. That relaxed the cell's atoms again at its volume, to 0.003 eV/Å, and found its force constants by perturbation theory, at 300 eV and Γ. They were interpolated to 4×4×4 wavevectors, with the long-ranged forces of the Born charges. A mode's diffusivity sums its couplings to the others by the heat flux, and we gave that sum's delta function a Gaussian's standard deviation of 0.38 meV, which is four spacings of the lower half of the modes. The modes have Bose–Einstein statistics, and the structure is frozen at every temperature. Anharmonicity, the long free paths of sound waves, any electrons' heat and a film's interfaces are left out.", "known_error": "It usually reads low, and it failed its check on changes. For about 35 chalcogenide glasses and films at room temperature, it gave a median of about 0.75 of the measured value, and 0.6 to 1.15 for eight in ten. Most bulk selenides read about 0.7, as did Ge₂Sb₂Te₅, the best-measured film, while one laboratory's films and two Te-rich glasses mostly read high. It followed the changes among bulk Ge–Ga–Se glasses, but among like tellurides it did worse than assuming none. Other temperatures are unchecked, and many such glasses soften or crystallise below 600 K.", "at_300_k_w_per_m_k": 0.139, "along_x_y_and_z_at_300_k_w_per_m_k": [0.133, 0.142, 0.142], "by_temperature_w_per_m_k": {"100 K": 0.125, "150 K": 0.133, "200 K": 0.136, "250 K": 0.138, "300 K": 0.139, "400 K": 0.14, "500 K": 0.14, "600 K": 0.141}}, "dielectric_response": {"method": "Perturbation theory in r²SCAN+rVV10 by our DFT code, on one shifted k-point, with the ions' part from the harmonic modes at Γ. One soft mode can dominate that part in a cell.", "known_error": "These weren't checked against measurements, and defect levels in a quenched cell's gap can inflate them. In 99 chalcogenide cells the electronic constant was a median 6% above that of a method in VASP, and the static one 9%. In this cell, the program warned that the k-points may be too few for this response.", "electronic_dielectric_constant": 7.77, "static_dielectric_constant": 11.1, "mean_born_charges_e": {"As": 1.76, "Se": -0.97, "Sn": 3.06}}, "run_times": ["r²SCAN+rVV10 relaxation, perturbation theory with a field and Allen–Feldman sums in our DFT code (97 atoms): 1,130 s on 16 vCPUs (AMD EPYC)."]}